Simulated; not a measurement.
{"title": "Dissociative adsorption, on bare Ge(100), with buckled dimers (p(2×2)): H₂ dissociates at a bond to H", "sort": "dissociative adsorption", "process": "Steps of this sort occur in chemical vapour and atomic layer deposition. These molecules and this surface are one of many combinations that were calculated for comparison, and need not be a working process.", "equation": "H₂ → H* + H*", "notation": "A star marks what is bound to the surface.", "surface": "bare Ge(100), with buckled dimers (p(2×2))", "molecules": ["H₂, hydrogen"], "series": [{"series": "on several surfaces: H₂ dissociates at a bond to H", "what_changes": "the surface", "here": "bare Ge(100), with buckled dimers (p(2×2))"}, {"series": "on bare Ge(100), with buckled dimers (p(2×2)): HY dissociates at a bond to H", "what_changes": "the molecule HY", "here": "H₂"}], "method": {"slab": "The slab was cut from the bulk crystal, with 7 atomic layers and an H-capped back. The lowest 2 layers and their H are held. The cell has r²SCAN+rVV10's own lattice constants. The p(2×2) buckling stands in for the real face's closely related c(4×2). For this record DFT relaxed all but the 32 held atoms of the slab's 72 (Ge₅₆H₁₆), in a periodic cell of 11.31 by 11.31 Å at 90° (1.28 nm²) that is 25 Å high.", "dft": "Plane-wave PAW DFT in our DFT code, with a cutoff of 510 eV (around which the plane waves fade out), a 2×2 mesh of k-points shifted from Γ by 0.5 and 0.5 of a step, Gaussian smearing of 0.01 eV and a dipole correction. Each gas is one molecule in a box, at the same cutoff. Structures were converged on r²SCAN+rVV10's own forces, to 0.03 eV/Å unless a doubt says otherwise, by our optimiser, in which a learned potential only chooses the next point. Each energy is then a single point with a search for lower electronic states, magnetic ones included. The values in HSE06-D3(BJ), rev-vdW-DF2 and RPBE are such single points on r²SCAN+rVV10's structures, and not those methods' own minima or saddles. RPBE has no dispersion term, so can put a state that dispersion binds, as it does a large adsorbed molecule, far too high.", "search": "Paths were searched with the potential PET-MAD (PET-MAD-S 1.6, learned from r²SCAN without spin), with D3(BJ) added. From 4 choices of reacting atoms it relaxed 190 poses with the bonds half made, tried to climb from 9 of them to saddles, and drove the bonds from 20 other starts, and found 13 paths, repeats included. The choices were of these sorts: with the molecule's H brought to a Ge atom bonded to three Ge, and its H to a Ge atom bonded to three Ge, across the bond between those; with the molecule's H brought to a Ge atom bonded to three Ge, and its H to a Ge atom bonded to three Ge. A second learned potential made 123 further searches for saddles and relaxed 200 poses of the adsorbed gas. 2 of the lowest paths were then tried in DFT. The record gives one that runs downhill from the gas if there is one, and otherwise the lowest, preferring those without side reactions. Each saddle has a negative curvature in DFT, and was followed down on both sides. A lower path, or another reaction altogether, may exist. Any barrier between the gas and the path's start wasn't searched for in DFT.", "zero_point_terms": "They are harmonic, from the vibrations of 9 atoms at and around the reacting bonds, with all the others held. Each is for r²SCAN+rVV10's own states, and needn't suit a method whose value is between others.", "warnings": "The optimiser's points go through the program's interface for dynamics, which can warn of a trajectory's energy whenever the search jumps to an unrelated structure. A real change of electronic state at a given structure shows against its single point, and is then listed as a doubt."}, "known_errors": ["This sort of step missed our check against measurements. Against 2 measured activation energies of water's and methanol's sticking on Si(001), with zero-point terms added, r²SCAN+rVV10 was off by 0.45 eV on average (123% of their mean size), and too low in each. On the same structures the error was 0.27 eV (74%) in HSE06-D3(BJ), 0.33 eV (92%) in rev-vdW-DF2, 0.15 eV (40%) in RPBE. An apparent activation energy of sticking is only a rough measure of the saddle's energy from the gas. No precursor was checked.", "In 97 random steps of this kind, searched with one potential, a second search with twice the tries found a path more than 0.1 eV lower, or one with no barrier, in 16, where barriers averaged 0.9 eV. Three slower ones hadn't ended, and neither search can find a mechanism that wasn't among its routes.", "On our structures, mostly of non-metals, VASP's single points repeated 133 of r²SCAN+rVV10's barriers to 0.008 eV on average (1% of their mean size), and 159 reaction energies to 0.012 eV (1%). A finer k-mesh moved such values by under 0.01 eV on average (under 1%), and by 0.17 eV at most.", "Energies are electronic ones, extrapolated to no smearing, with no zero-point, thermal or entropy terms and no spin–orbit coupling. They hold for this slab and coverage, and the slab's size wasn't varied for this case."], "reacting_bonds": {"site_and_mechanism": "with the molecule's H brought to a Ge atom bonded to three Ge, and its H to a Ge atom bonded to three Ge", "bonds_to_form": ["H74–Ge52", "H73–Ge53"], "bonds_to_break": ["H74–H73"]}, "outcome": "One saddle was found on the path.", "values": [{"quantity": "barrier", "definition": "The energy of the saddle less that of the path's start.", "eV": {"r²SCAN+rVV10": 0.58, "HSE06-D3(BJ)": 0.75, "rev-vdW-DF2": 0.68, "RPBE": 0.79}, "agreement": "The slab's 3 methods with dispersion span 0.17 eV, or 29% of r²SCAN+rVV10's value.", "zero_point_term_to_add_eV": {"r²SCAN+rVV10": -0.03}}, {"quantity": "saddle's energy from the gas", "definition": "The energy of the saddle less that of the reactants apart. It's negative where the saddle lies below the gas's level.", "eV": {"r²SCAN+rVV10": 0.51, "HSE06-D3(BJ)": 0.65, "rev-vdW-DF2": 0.63, "RPBE": 0.83}, "agreement": "The slab's 3 methods with dispersion agree on the sign, and span 0.14 eV, or 27% of r²SCAN+rVV10's value. RPBE, without dispersion, has the same sign as r²SCAN+rVV10.", "zero_point_term_to_add_eV": {"r²SCAN+rVV10": 0.02}}, {"quantity": "reverse barrier", "definition": "The energy of the saddle less that of the path's end.", "eV": {"r²SCAN+rVV10": 1.54, "HSE06-D3(BJ)": 1.62, "rev-vdW-DF2": 1.28, "RPBE": 1.33}, "agreement": "The slab's 3 methods with dispersion span 0.34 eV, or 22% of r²SCAN+rVV10's value.", "zero_point_term_to_add_eV": {"r²SCAN+rVV10": -0.11}}, {"quantity": "largest rise", "definition": "Each method's own largest rise from one state to a later one, between the reactants and the products, among the states that it calculated. In r²SCAN+rVV10 it's from the path's start to the saddle.", "eV": {"r²SCAN+rVV10": 0.58, "HSE06-D3(BJ)": 0.75, "rev-vdW-DF2": 0.68, "RPBE": 0.83}, "agreement": "The slab's 3 methods with dispersion span 0.17 eV, or 29% of r²SCAN+rVV10's value.", "zero_point_term_to_add_eV": {"r²SCAN+rVV10": -0.03}}, {"quantity": "adsorption energy", "definition": "The energy of the path's start less that of the reactants apart. It's negative where the gas binds, before it reacts. Only places near the reacting sites were searched.", "eV": {"r²SCAN+rVV10": -0.06, "HSE06-D3(BJ)": -0.1, "rev-vdW-DF2": -0.05, "RPBE": 0.03}, "agreement": "The slab's 3 methods with dispersion agree on the sign, and span 0.05 eV.", "zero_point_term_to_add_eV": {"r²SCAN+rVV10": 0.05}}, {"quantity": "reaction energy", "definition": "The energy of the path's end less that of the reactants apart. It's negative where the step releases energy. The product is the minimum in which this path ends, and may not be the lowest.", "eV": {"r²SCAN+rVV10": -1.03, "HSE06-D3(BJ)": -0.97, "rev-vdW-DF2": -0.66, "RPBE": -0.5}, "agreement": "The slab's 3 methods with dispersion agree on the sign, and span 0.37 eV, or 36% of r²SCAN+rVV10's value. RPBE, without dispersion, has the same sign as r²SCAN+rVV10.", "zero_point_term_to_add_eV": {"r²SCAN+rVV10": 0.13}}, {"quantity": "reaction energy to the lowest product found", "definition": "The same equation's energy, to the lowest product of a separate search over sites and conformers, which a learned potential proposed and DFT relaxed. No path to that product was calculated. This case's series take this value. Its route or site, before it relaxed: with the molecule's H brought to a Ge atom bonded to three Ge, and its H to a Ge atom bonded to three Ge, across the bond between those. In it Ge49 is bonded to H74, Ge42, Ge41 and Ge52; Ge52 is bonded to H73, Ge44, Ge45 and Ge49; H73 is bonded to Ge52; H74 is bonded to Ge49.", "eV": {"r²SCAN+rVV10": -1.25, "HSE06-D3(BJ)": -1.21, "rev-vdW-DF2": -0.83, "RPBE": -0.69}, "agreement": "The slab's 3 methods with dispersion agree on the sign, and span 0.42 eV, or 34% of r²SCAN+rVV10's value. RPBE, without dispersion, has the same sign as r²SCAN+rVV10."}], "rate_constants": {"about": "log₁₀ of rates in s⁻¹ over one saddle at one site, by harmonic transition-state theory. Each takes its method's energies, and r²SCAN+rVV10's quantum vibrations of the atoms that the zero-point terms cover, with those under 50 cm⁻¹ raised to that. The spread is that of the methods with dispersion. It isn't the whole error, since tunnelling, other paths, anharmonic motion and the other atoms' entropy are left out. None is given where a barrier is too low for the theory, or from a molecule that the method binds by under 3kT. They haven't been checked against measurements, and aren't rates of growth or etching.", "tables": [{"of": "From the gas over the saddle. It's for a free site and an ideal gas at 1 Torr, and holds while adsorbed molecules mostly desorb again. None is given where they would mostly fill the site.", "rates": [{"celsius": 100, "log10_per_second": {"r²SCAN+rVV10": -2.8, "HSE06-D3(BJ)": -4.7, "rev-vdW-DF2": -4.4, "RPBE": -7.1}, "spread_in_decades": 1.9}, {"celsius": 200, "log10_per_second": {"r²SCAN+rVV10": -1.5, "HSE06-D3(BJ)": -3.0, "rev-vdW-DF2": -2.8, "RPBE": -4.9}, "spread_in_decades": 1.5}, {"celsius": 300, "log10_per_second": {"r²SCAN+rVV10": -0.6, "HSE06-D3(BJ)": -1.8, "rev-vdW-DF2": -1.7, "RPBE": -3.4}, "spread_in_decades": 1.2}, {"celsius": 400, "log10_per_second": {"r²SCAN+rVV10": 0.0, "HSE06-D3(BJ)": -1.1, "rev-vdW-DF2": -0.9, "RPBE": -2.4}, "spread_in_decades": 1.1}]}, {"of": "Backwards from the path's end over the saddle.", "rates": [{"celsius": 100, "log10_per_second": {"r²SCAN+rVV10": -6.4, "HSE06-D3(BJ)": -7.4, "rev-vdW-DF2": -2.9, "RPBE": -3.5}, "spread_in_decades": 4.5}, {"celsius": 200, "log10_per_second": {"r²SCAN+rVV10": -2.2, "HSE06-D3(BJ)": -3.1, "rev-vdW-DF2": 0.5, "RPBE": 0.0}, "spread_in_decades": 3.6}, {"celsius": 300, "log10_per_second": {"r²SCAN+rVV10": 0.5, "HSE06-D3(BJ)": -0.2, "rev-vdW-DF2": 2.8, "RPBE": 2.4}, "spread_in_decades": 3.0}, {"celsius": 400, "log10_per_second": {"r²SCAN+rVV10": 2.4, "HSE06-D3(BJ)": 1.8, "rev-vdW-DF2": 4.3, "RPBE": 4.0}, "spread_in_decades": 2.5}]}]}, "states": {"about": "All of these are r²SCAN+rVV10's, unless a key names another method. An atom's number is its place in the cell, and a bonded neighbour is any atom within about 1.3 times the sum of the covalent radii, which at a saddle can be a mere contact. Energies count from the surface before the step, with any arriving gas far away. An imaginary wavenumber is from DFT's curvature along a direction that the optimiser's model gave, so its size is a lower limit. Stiff vibrations are the harmonic ones above 1300 cm⁻¹, of the atoms around the reacting bonds alone. Bader's charges are left out where their basins were doubtful, and on a slab with covalent bonds between like atoms, where their signs can mislead. Löwdin's are on another scale, and are too positive by the electrons that their orbitals miss, as their mean shows. A slab's gap and edges are those of the whole thin slab at its k-points, surface states and underside included, so they aren't the material's own. Those points omit Γ, so they can overstate even the slab's gap, and serve only to compare states. Where a molecule has no bound empty level, its LUMO is a state of its box. The dipole is the whole cell's, and is positive where its positive end is on top.", "in_order": [{"state": "the surface before the step", "is": "a minimum", "bonded_neighbours_Å": {"Ge52": "Ge44 2.53, Ge45 2.53, Ge49 2.53", "Ge53": "Ge46 2.44, Ge45 2.44, Ge50 2.53"}, "loewdin_charges_e": {"Ge52": -0.09, "Ge53": 0.2, "mean of all atoms": 0.03}, "gap_eV": {"r²SCAN+rVV10": 0.42, "HSE06-D3(BJ)": 0.76}, "band_edges_from_the_vacuum_eV": {"r²SCAN+rVV10": {"highest_filled": -5.0, "lowest_empty": -4.58}, "HSE06-D3(BJ)": {"highest_filled": -5.1, "lowest_empty": -4.34}}, "dipole_e_Å": -0.15}, {"state": "the arriving gas", "is": "a molecule of H₂", "lengths_Å": {"H74–H73": 0.74}, "stiff_vibrations_per_cm": [4432], "bonded_neighbours_Å": {"H73": "H74 0.74", "H74": "H73 0.74"}, "loewdin_charges_e": {"H73": 0.04, "H74": 0.04, "mean of all atoms": 0.04}, "homo_lumo_gap_eV": {"r²SCAN+rVV10": 10.91, "HSE06-D3(BJ)": 11.49}}, {"state": "the path's start", "is": "a minimum", "energy_eV": -0.06, "lengths_Å": {"H74–Ge52": 4.11, "H73–Ge53": 2.89, "H74–H73": 0.75}, "stiff_vibrations_per_cm": [4349], "bonded_neighbours_Å": {"Ge52": "Ge44 2.52, Ge45 2.53, Ge49 2.53", "Ge53": "Ge46 2.44, Ge45 2.44, Ge50 2.54", "H73": "H74 0.75", "H74": "H73 0.75"}, "loewdin_charges_e": {"Ge52": -0.1, "Ge53": 0.21, "H73": 0.05, "H74": 0.04, "mean of all atoms": 0.03}, "gap_eV": {"r²SCAN+rVV10": 0.44, "HSE06-D3(BJ)": 0.79}, "dipole_e_Å": -0.11}, {"state": "the saddle", "is": "a saddle", "energy_eV": 0.51, "lengths_Å": {"H74–Ge52": 1.83, "H73–Ge53": 1.82, "H74–H73": 1.06}, "angles_deg": {"H73–H74–Ge52": 136, "H74–H73–Ge53": 132}, "imaginary_wavenumber_per_cm": 1025, "bonded_neighbours_Å": {"Ge52": "H74 1.83, Ge45 2.43, Ge49 2.50, Ge44 2.52", "Ge53": "H73 1.82, Ge45 2.43, Ge46 2.53, Ge50 2.59", "H73": "Ge53 1.82", "H74": "Ge52 1.83"}, "loewdin_charges_e": {"Ge52": 0.0, "Ge53": 0.08, "H73": -0.02, "H74": 0.03, "mean of all atoms": 0.03}, "gap_eV": {"r²SCAN+rVV10": 0.52, "HSE06-D3(BJ)": 0.87}, "dipole_e_Å": -0.14}, {"state": "the path's end", "is": "a minimum", "energy_eV": -1.03, "lengths_Å": {"H74–Ge52": 1.54, "H73–Ge53": 1.55, "H74–H73": 4.04}, "stiff_vibrations_per_cm": [2022, 2054], "bonded_neighbours_Å": {"Ge52": "H74 1.54, Ge44 2.45, Ge45 2.45, Ge49 2.50", "Ge53": "H73 1.55, Ge45 2.45, Ge46 2.46, Ge50 2.58", "H73": "Ge53 1.55", "H74": "Ge52 1.54"}, "loewdin_charges_e": {"Ge52": 0.1, "Ge53": 0.07, "H73": -0.03, "H74": -0.01, "mean of all atoms": 0.03}, "gap_eV": {"r²SCAN+rVV10": 0.51, "HSE06-D3(BJ)": 0.85}, "dipole_e_Å": -0.14}]}, "structures": {"about": "Positions in Å of the reacting groups and the atoms that hold them, with the vacuum along +z. The slab is periodic in its plane, so two bonded atoms may be printed a cell apart. The minima and saddles are r²SCAN+rVV10's.", "the path's start": "Ge44 7.11 1.57 14.06; Ge45 9.75 4.23 14.05; Ge46 12.77 7.24 14.05; Ge49 6.36 4.97 14.83; Ge50 8.93 8.05 15.68; Ge52 8.05 3.28 15.67; Ge53 10.63 6.36 14.85; H73 11.74 5.78 17.46; H74 11.22 5.24 17.40", "the saddle": "Ge44 7.12 1.49 14.13; Ge45 9.82 4.34 13.74; Ge46 12.67 7.13 14.20; Ge49 6.31 5.06 14.80; Ge50 8.88 8.02 15.71; Ge52 8.17 3.46 15.30; Ge53 10.57 6.13 15.20; H73 10.04 4.99 16.51; H74 9.28 4.25 16.53", "the path's end": "Ge44 7.03 1.44 13.98; Ge45 9.88 4.34 14.02; Ge46 12.67 7.18 14.08; Ge49 6.21 5.08 14.81; Ge50 8.93 8.01 15.72; Ge52 7.97 3.34 15.19; Ge53 10.76 6.24 15.31; H73 11.23 5.70 16.67; H74 8.17 3.08 16.69"}, "run_times": ["search for the step's paths with the learned potential PET-MAD and D3(BJ) (74 atoms): 509 s on 16 vCPUs (AMD EPYC).", "first guesses at the step's saddles with the learned potential PET-MAD and D3(BJ) (74 atoms): 127 s on 16 vCPUs (AMD EPYC).", "searches for saddles and their ends with a learned potential, and not DFT, 3 runs (74 atoms): 3 to 18 s each on one shared H100.", "turning groups about their bonds, with no energies: 2 s on 4 vCPUs (Intel Xeon).", "relaxations with a learned potential, and not DFT, 2 runs (74 atoms): 17 to 26 s each on one shared H100.", "checks of the proposed structures with the learned potential PET-MAD and D3(BJ), 2 runs (74 atoms): 20 to 77 s each on 8 vCPUs (AMD EPYC).", "r²SCAN+rVV10 relaxation in our DFT code, with the learned potential PET-MAD choosing the steps, 7 runs (72 to 74 atoms): 42 to 376 s each on 16 vCPUs (AMD EPYC, Intel Xeon).", "r²SCAN+rVV10 single point in our DFT code, with a search for lower electronic states, 10 runs (72 to 74 atoms): 116 to 265 s each on 16 vCPUs (AMD EPYC, AMD EPYC 9755, Intel Xeon).", "r²SCAN+rVV10 relaxation of a molecule in our DFT code, with the learned potential PET-MAD choosing the steps (2 atoms): 11 s on 8 vCPUs (AMD EPYC).", "r²SCAN+rVV10 single point of a molecule in our DFT code, with a search for lower electronic states (2 atoms): 13 s on 8 vCPUs (AMD EPYC).", "r²SCAN+rVV10 search for saddles and their ends in our DFT code, with the learned potential PET-MAD choosing the steps (74 atoms): 407 s on 16 vCPUs (AMD EPYC).", "search for the lowest product with the learned potential PET-MAD and D3(BJ) (74 atoms): 144 s on 16 vCPUs (AMD EPYC).", "rev-vdW-DF2 single point in our DFT code, with a search for lower electronic states, 2 runs (72 to 74 atoms): 105 to 194 s each on 16 vCPUs (AMD EPYC, AMD EPYC 9755).", "RPBE single point in our DFT code, with a search for lower electronic states, 2 runs (72 to 74 atoms): 92 to 176 s each on 16 vCPUs (AMD EPYC, Intel Xeon).", "HSE06-D3(BJ) single point in our DFT code, with a search for lower electronic states (74 atoms): 29 s on one H100.", "rev-vdW-DF2 single point of a molecule in our DFT code, with a search for lower electronic states (2 atoms): 9 s on 8 vCPUs (AMD EPYC).", "RPBE single point of a molecule in our DFT code, with a search for lower electronic states (2 atoms): 5 s on 8 vCPUs (AMD EPYC).", "HSE06-D3(BJ) single point of a molecule in our DFT code, with a search for lower electronic states (2 atoms): 15 s on 8 vCPUs (AMD EPYC).", "HSE06-D3(BJ) single point in our DFT code, with a search for lower electronic states (72 atoms): 21 s on one H200.", "rev-vdW-DF2 single points on 3 structures in our DFT code, with a search for lower electronic states (74 atoms): 1,051 s on 16 vCPUs (Intel Xeon).", "RPBE single points on 3 structures in our DFT code, with a search for lower electronic states (74 atoms): 546 s on 16 vCPUs (AMD EPYC 9755).", "HSE06-D3(BJ) single points on 3 structures in our DFT code, with a search for lower electronic states (74 atoms): 71 s on one H100.", "r²SCAN+rVV10 force constants by finite differences in our DFT code, 4 runs (72 to 74 atoms): 372 to 1,052 s each on 16 vCPUs (AMD EPYC).", "r²SCAN+rVV10 force constants by finite differences in our DFT code (2 atoms): 19 s on 8 vCPUs (AMD EPYC)."]}